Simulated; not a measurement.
{"formula": "K2MgCl4", "space_group": "I4/mmm", "property": "effective masses", "method": {"name": "r²SCAN+rVV10 without spin–orbit coupling or phonons, as the bare bands' conductivity masses, averaged over each edge's carriers at 300 K", "program": "Our DFT code and BoltzTraP2 26.3.1", "known_error": "In our tests against HSE06 with spin–orbit coupling, r²SCAN's mean masses were 8% off for the electrons of 12 semiconductors and 13% off for the holes of nine, which were mostly too light."}, "notes": ["A carrier's mass is the harmonic mean over directions.", "The distance to the next band is the least at one k-point, among the states within 0.1 eV of the edge.", "Coordinates of k are in the reciprocal axes of the conventional cell.", "The remaining notes are on the crystal's structure and ground state.", "The gap of a halide in r²SCAN+rVV10 is typically 25 to 35% too narrow, by our tests."], "caution": "The crystal's structure or ground state is in some doubt; see the notes after the results.", "values": {"electron_mass_mₑ": 0.43, "electron_masses_by_direction_mₑ": {"in the ab plane": 0.42, "along c": 0.45}, "electron_density_of_states_mass_mₑ": 0.42, "effective_density_of_conduction_states_at_300_K_per_cm3": 6.9e+18, "conduction_bottom_at": "Γ", "distance_to_the_next_conduction_band_eV": 0.89, "hole_mass_mₑ": 3.0, "hole_masses_by_direction_mₑ": {"in the ab plane": 4.3, "along c": 1.8}, "hole_density_of_states_mass_mₑ": 4.7, "effective_density_of_valence_states_at_300_K_per_cm3": 2.6e+20, "valence_top_at": "zone-boundary point k = (0.5, 0.5, 0)", "distance_to_the_next_valence_band_eV": 0.03}, "structure": {"cell": {"a": 4.896, "c": 15.502}, "sites": [["K", "4e", 0, 0, 0.3583], ["Mg", "2a", 0, 0, 0], ["Cl", "4c", 0, 0.5, 0], ["Cl", "4e", 0, 0, 0.1612]], "relaxed_in": "r²SCAN+rVV10", "starting_structure": "a calculated one from the Materials Project"}, "ground_state": {"method": "r²SCAN+rVV10", "program": "our DFT code", "energy_above_hull_meV_per_atom": 14, "magnetic_order": "none"}, "notes_on_the_results": {"notes": ["The remaining notes are on the crystal's structure and ground state.", "Only estimates put some other structures of this formula higher, so one may still be lower. They rest partly on a stored DFT result in ABINIT's r²SCAN, shifted by a fit to the scale of our DFT code's r²SCAN+rVV10, and partly on a structure that a learned potential relaxed, and DFT didn't."]}, "run_times": {"this_property": ["Our DFT code, r²SCAN+rVV10 single point with band energies, 2 runs (7 atoms, 75 k-points): 9 s (bands at 38 k-points) and 16 s (bands at 67 k-points) on 4 vCPUs.", "Our DFT code, r²SCAN+rVV10 single point with band energies, 4 runs (7 atoms, 75 k-points): from 7 s to 11 s (both of those: bands at 320 k-points) on 16 vCPUs (AMD EPYC), summing to 36 s.", "BoltzTraP2, band interpolation and Boltzmann transport (7 atoms, 5 bands, 472 irreducible k-points): 17 s on 4 vCPUs (AMD EPYC).", "Together these used 12 vCPU-minutes."]}}